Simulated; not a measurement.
{"formula": "Cs5P5Se12", "space_group": "P-4", "property": "relaxed structure and ground state", "method": {"name": "LDA", "program": "dft", "in_general": "The crystal is relaxed with density functional theory in a plane-wave PAW code, using LDA, the local density approximation, with spin. DFT starts from a learned potential's guess (PET-MAD or PET-OMat) where that lies near the starting structure, and from the starting structure too where the guess goes far. A few collinear magnetic orders are tried wherever a moment survives, and the relaxation keeps the starting symmetry unless such an order lowers it. All this is at 0 K, for perfectly ordered crystals, without zero-point energy, spin–orbit coupling, a Hubbard U or long-range dispersion forces.", "caveats": ["Its PAW files were made for PBE, and in tests two programs' LDA formation energies typically differed by 0.01 eV per atom, and by 0.02 in oxides."]}, "values": {"volume_Å3_per_atom": 30.33, "density_g_per_cm3": 4.4, "formation_energy_eV_per_atom": -0.622, "band_gap_eV": 1.24, "least_direct_gap_eV": 1.36, "magnetic_order": "none"}, "structure": {"cell": {"a": 13.505, "c": 7.316}, "sites": [["Cs", "2e", 0, 0, 0.2487], ["Cs", "4h", 0.0301, 0.3216, 0.2519], ["Cs", "4h", 0.3186, 0.3444, 0.7358], ["P", "2g", 0, 0.5, 0.7487], ["P", "4h", 0.1141, 0.7467, 0.7478], ["P", "4h", 0.2022, 0.6057, 0.7403], ["Se", "4h", 0.0382, 0.3132, 0.749], ["Se", "4h", 0.1326, 0.5209, 0.9718], ["Se", "4h", 0.1533, 0.8252, 0.5003], ["Se", "4h", 0.154, 0.8209, 0.999], ["Se", "4h", 0.1536, 0.5283, 0.4949], ["Se", "4h", 0.3565, 0.629, 0.7715]], "relaxed_in": "LDA", "starting_structure": "a measured one from the Crystallography Open Database", "before_relaxation": {"space_group": "P-4", "cell": {"a": 13.968, "c": 7.546}, "sites": [["Cs", "2e", 0, 0, 0.2477], ["Cs", "4h", 0.0355, 0.324, 0.2544], ["Cs", "4h", 0.3124, 0.3453, 0.7288], ["P", "2g", 0, 0.5, 0.754], ["P", "4h", 0.1125, 0.7436, 0.7463], ["P", "4h", 0.1994, 0.6076, 0.7322], ["Se", "4h", 0.0355, 0.3129, 0.7479], ["Se", "4h", 0.1275, 0.5222, 0.9526], ["Se", "4h", 0.1473, 0.822, 0.5089], ["Se", "4h", 0.1492, 0.8144, 0.991], ["Se", "4h", 0.1651, 0.5356, 0.4867], ["Se", "4h", 0.3466, 0.6302, 0.7868]]}}, "measured": ["Measured at 292 K: a = 13.968 Å and c = 7.546 Å (Chung et al., Chemical Communications, 2007; COD 7102351). The relaxed volume is 9.4% smaller. In the measured cell, the relaxed fractional coordinates put every atom within 0.20 Å of its measured place."], "notes_on_the_results": {"notes": ["Relaxed Cs₅P₅Se₁₂: space group P-4, 44 atoms in the primitive cell, 30.33 Å³ per atom, 4.40 g/cm³", "Neighbours: Cs1 has 8 Se (4 at 3.64, 2 at 3.67 and 2 at 3.68 Å), 2 Cs at 3.64 and 3.68 Å and 2 P at 3.75 Å [2 more Se at 4.26 Å]. Cs2 has 10 Se at 3.50 to 3.71 Å. Cs3 has 11 Se at 3.66 to 4.41 Å. P1 has 6 Se (2 at 2.44, 2 at 2.58 and 2 at 2.81 Å). P2 has 3 Se (2 at 2.16 and 1 at 2.21 Å), 1 P at 2.25 Å and 1 Cs at 3.75 Å. P3 has 3 Se (1 at 2.12, 1 at 2.18 and 1 at 2.25 Å) and 1 P at 2.25 Å. Se1 has 2 P at 2.21 and 2.58 Å (100° apart) and 3 Cs (1 at 3.64, 1 at 3.68 and 1 at 3.81 Å). Se2 has 2 P at 2.25 and 2.44 Å (82° apart) and 4 Cs at 3.65 to 4.18 Å. Se3 and Se4 have 1 P at 2.16 Å and 5 Cs at 3.50 to 3.73 Å. Se5 has 2 P at 2.18 and 2.81 Å (75° apart) and 4 Cs (1 at 3.66, 2 at 3.71 and 1 at 3.77 Å). Se6 has 1 P at 2.12 Å and 4 Cs (3 at 3.68 to 3.89 and 1 at 4.41 Å).", "Formation energy: −0.622 eV per atom, from bcc Cs (space group Im-3m), black P (space group Cmce; measured enthalpies usually start from red P or else from white P, which lies higher) and trigonal Se (space group P3_121).", "Magnetism: no moments survive from a start with parallel spins.", "Band gap (LDA): 1.24 eV, indirect, from Γ to M. The least direct gap is 1.36 eV, at M."]}, "run_times": {"this_calculation": ["The learned potential PET-MAD, first guess at the structure, which DFT may not use (44 atoms): 14 s on 4 vCPUs (AMD EPYC).", "LDA single point (44 atoms, 8 k-points, spin-polarised): 6.5 min on 4 vCPUs (Intel Xeon).", "LDA single point (44 atoms, 45 k-points): 28 s on 16 vCPUs (Intel Xeon).", "LDA relaxation (44 atoms, 8 k-points, 10 steps): 48 s on 16 vCPUs (Intel Xeon).", "LDA single point with band energies, 2 runs (44 atoms, 8 k-points): 69 s (bands at 45 k-points) and 2.4 min (bands at 42 k-points) on 16 vCPUs (AMD EPYC).", "Together these used 1.7 vCPU-hours."]}}